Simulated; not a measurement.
{"series": "added N (3/2 for each (1×1) cell), on bare fcc (100) faces of the class: metal", "what_changes": "the material, and with it the slab's cell and thickness", "about": "These values are gathered from the members' own records, and the series may have further members that aren't given here. A pair of members is compared in the methods that have both. The methods disagree on it if two put it in opposite orders, each by more than any stated margin, and it's otherwise too close to tell if one is within that margin. Signs are counted likewise. A percentage is null where the mean size is within the margin. Agreement between methods doesn't show that they're right.", "quantities": [{"quantity": "the mean energy of 1/2 N₂(g) → N(surface), in eV", "methods_and_checks": ["r²SCAN+rVV10, on the lowest structures that a search on learned potentials and DFT's relaxations found. A mean or a change counts from the starting surface. RPBE and rev-vdW-DF2 are single points on the r²SCAN+rVV10 structures and lattice, and of those only rev-vdW-DF2 has dispersion. The cell keeps the untreated lattice, so a modified layer can be strained. Energies have no zero-point, thermal or spin–orbit terms, and none is a barrier. Against measurements, r²SCAN+rVV10 overbound atoms on metals by a mean 12% of their bonds (28% for halogens), where RPBE erred by 5%, and its shifts of levels were off by 38%. Both missed our marks."], "members": [{"member": "bare Ag(100), at 18.1 per nm²", "note": "Back bonds broken in the cell: 0. Added atoms that lie beneath a neighbour: 8. Its own record lists a doubt.", "r²SCAN+rVV10": 2.46, "RPBE": 3.07, "rev-vdW-DF2": 2.55}, {"member": "bare Al(100), at 18.9 per nm²", "note": "Back bonds broken in the cell: 142. Added atoms that lie beneath a neighbour: 16. Atoms other than H, N, O, S and halogens that lie over 1.2 Å from the starting places that they best match: 34 Al (up to 4.8 Å; 10 lifted by over 1.5 Å, and at most 4.7). With so many moved, another matching of the atoms could give far fewer broken and new bonds. New bonds among the surface's own atoms: 32 Al–Al.", "r²SCAN+rVV10": -2.44, "RPBE": -1.71, "rev-vdW-DF2": -2.31}, {"member": "bare Au(100), at 17.8 per nm²", "note": "Back bonds broken in the cell: 100. Added atoms that lie beneath a neighbour: 16. Atoms other than H, N, O, S and halogens that lie over 1.2 Å from the starting places that they best match: 24 Au (up to 3.2 Å; 16 lifted by over 1.5 Å, and at most 3.2). With so many moved, another matching of the atoms could give far fewer broken and new bonds. New bonds among the surface's own atoms: 8 Au–Au. Its own record lists a doubt.", "r²SCAN+rVV10": 2.18, "RPBE": 2.51, "rev-vdW-DF2": 2.17}], "agreement": {"margin": 0.03, "all methods": {"on_each_member's_sign": {"agree": 3, "disagree": 0}, "on_each_pair's_order": {"agree": 3, "disagree": 0}}, "RPBE against r²SCAN+rVV10": {"on_each_member's_sign": {"agree": 3, "disagree": 0}, "on_each_pair's_order": {"agree": 3, "disagree": 0}, "mean_difference": 0.557, "mean_absolute_difference_as_percent_of_the_mean_size": 23.6, "mean_absolute_difference_in_changes_between_members_as_percent_of_their_mean_size": 8.2}, "rev-vdW-DF2 against r²SCAN+rVV10": {"on_each_member's_sign": {"agree": 3, "disagree": 0}, "on_each_pair's_order": {"agree": 3, "disagree": 0}, "mean_difference": 0.07, "mean_absolute_difference_as_percent_of_the_mean_size": 3.2, "mean_absolute_difference_in_changes_between_members_as_percent_of_their_mean_size": 2.9}}}, {"quantity": "the change of the work function, in eV", "methods_and_checks": ["r²SCAN+rVV10, on the lowest structures that a search on learned potentials and DFT's relaxations found. A mean or a change counts from the starting surface. RPBE and rev-vdW-DF2 are single points on the r²SCAN+rVV10 structures and lattice, and of those only rev-vdW-DF2 has dispersion. The cell keeps the untreated lattice, so a modified layer can be strained. Energies have no zero-point, thermal or spin–orbit terms, and none is a barrier. Against measurements, r²SCAN+rVV10 overbound atoms on metals by a mean 12% of their bonds (28% for halogens), where RPBE erred by 5%, and its shifts of levels were off by 38%. Both missed our marks. A rebuilt layer's shift of levels depends on the structure that its search ended in, which all the methods share. In 76 such layers a second search moved it by a mean 22% (0.24 eV) in r²SCAN+rVV10, and by up to 2 eV, with a change of sign. It moved 78 plain overlayers' shifts by a mean 4%, and seven of those by 0.05 to 0.5 eV."], "members": [{"member": "bare Ag(100), at 18.1 per nm²", "note": "Its own record lists a doubt.", "r²SCAN+rVV10": 0.22, "RPBE": 0.17, "rev-vdW-DF2": 0.18}, {"member": "bare Al(100), at 18.9 per nm²", "r²SCAN+rVV10": -1.23, "RPBE": -1.17, "rev-vdW-DF2": -1.0}, {"member": "bare Au(100), at 17.8 per nm²", "note": "Its own record lists a doubt.", "r²SCAN+rVV10": 0.32, "RPBE": 0.45, "rev-vdW-DF2": 0.43}], "agreement": {"margin": 0.03, "all methods": {"on_each_member's_sign": {"agree": 3, "disagree": 0}, "on_each_pair's_order": {"agree": 3, "disagree": 0}}, "RPBE against r²SCAN+rVV10": {"on_each_member's_sign": {"agree": 3, "disagree": 0}, "on_each_pair's_order": {"agree": 3, "disagree": 0}, "mean_difference": 0.0467, "mean_absolute_difference_as_percent_of_the_mean_size": 13.6, "mean_absolute_difference_in_changes_between_members_as_percent_of_their_mean_size": 11.6}, "rev-vdW-DF2 against r²SCAN+rVV10": {"on_each_member's_sign": {"agree": 3, "disagree": 0}, "on_each_pair's_order": {"agree": 3, "disagree": 0}, "mean_difference": 0.1, "mean_absolute_difference_as_percent_of_the_mean_size": 21.5, "mean_absolute_difference_in_changes_between_members_as_percent_of_their_mean_size": 17.4}}}]}